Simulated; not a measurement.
{"property": "migration barrier of a dopant or an impurity", "host": "Y2O3", "host_structure": "bixbyite", "guest": "La", "defect": "interstitial La", "charge": 3, "unpaired_electrons": 0, "choice_of_charge": "Only this charge was tried. It needn't be the stable one at a given Fermi level.", "definition": "The highest point of the lowest path that was found on which the guest can travel without end in at least one direction, counted from the defect's lowest form (a form is a relaxed local minimum), at a fixed charge and spin. As for diffusion in equilibrium, the path needn't pass through that form, though a guest that starts there has to get out of it first. The guest may take a host atom's site while that atom stays beside it (within 3.3 Å for the lowest form, unless the path has a lower one, and about 4.7 Å on the way, or 0.3 Å more in the larger cell). It leaves out the energy to form the defect, and any trapping at others.", "method": "Plane-wave PAW DFT in our DFT code, on the host's r²SCAN lattice, with the supercell fixed and all atoms free. Forms were relaxed from many starts and joined by climbing-image elastic bands, in r²SCAN at 420 eV, in 80 sites with one mean-value k-point. The search then went on from its low forms and hops in 320 sites with the Γ point. In all it took 169 relaxations and 117 bands in r²SCAN. r²SCAN's barrier is from single points on the deciding structures, at 520 eV with one mean-value k-point. HSE06's adds to each of those the change from r²SCAN to HSE06 in the 80-site cell, where both relaxed the forms and the bands. HSE06 had no search of its own. The barrier has no spin polarisation. Single points at 420 eV, with the searches' k-points, then tested the lowest form and the highest saddle against r²SCAN's triplet and, if that lay under 2.5 eV above, against a start with opposite spins. Warnings about magnetism can come from those. A charged cell has a uniform background, and no correction, which would nearly cancel in a barrier. There is no zero-point, thermal, spin–orbit or added dispersion term.", "known_errors": "Against measured barriers of interstitials, r²SCAN missed 13 in covalent semiconductors, mostly silicon, by 0.11 eV on average (at worst 0.75 too low); 5 of H, Li and He in TiO₂, SnO₂ and In₂O₃ by 0.42 eV on average (at worst 1.15 too low); and 10 loosely measured ones, most in nitrides, by 0.43 eV on average (at worst 1.15 too low). HSE06 did about as well. None was of a halogen or in HfO₂, ZrO₂ or Al₂O₃, and a measured barrier can include trapping or be along a harder direction. The search can miss a lower form or path. A second one, with other random starts and twice the effort, moved 3 of 97 barriers by over 0.1 eV. VASP, on the same structures, came within 0.02 eV of 18 r²SCAN barriers of closed-shell defects in hosts with a gap, on average, and 0.11 at worst.", "migration_barrier_eV": {"r2SCAN": 1.96, "HSE06": 1.86}, "r2SCAN_barrier_is_for_travel": "in all three dimensions", "directions": {"about": "These are r²SCAN's as relaxed, and those by extent count from form A. Directions and planes are in the conventional cell, and stand for their equivalents, which together may span more dimensions than one path does. All but the lowest had a lighter search, and so are upper bounds.", "r2SCAN_barriers_by_extent_of_travel_eV": {"in all three dimensions": 1.96}}, "path": {"about": "Structures and energies here are r²SCAN's as relaxed, before the final single points, and energies count from form A. A letter stands for all of a form's copies by symmetry, and a hop may be taken either way. Up to five of the lowest forms are listed, with those on the path. Other atoms than those named may lie well off their sites.", "forms": {"A": {"r2SCAN_energy_eV": 0.0, "is": "La between the sites, with a displaced Y atom 3.1 Å from it. Nearest to the guest are 3 O at 2.26 Å."}, "B": {"r2SCAN_energy_eV": 0.54, "is": "La 0.4 Å from a site of Y, with a displaced Y atom 2.9 Å from it. Nearest to the guest are 6 O at 2.20 to 2.59 Å."}, "C": {"r2SCAN_energy_eV": 1.03, "is": "La between the sites. Nearest to the guest are 6 O at 2.30 to 2.44 Å."}, "D": {"r2SCAN_energy_eV": 1.3, "is": "La 0.4 Å from a site of Y, with a displaced Y atom 3.0 Å from it. Nearest to the guest are 6 O at 2.25 to 2.66 Å."}, "E": {"r2SCAN_energy_eV": 1.47, "is": "La 0.6 Å from a site of Y, with a displaced Y atom 3.1 Å from it. Nearest to the guest are 5 O at 2.24 to 2.62 Å."}, "F": {"r2SCAN_energy_eV": 1.48, "is": "La 0.5 Å from a site of Y, with a displaced Y atom 2.8 Å from it. Nearest to the guest are 2 O at 2.16 Å and 2 O at 2.49 Å."}}, "hops": [{"hop": 1, "between": ["A", "F"], "largest_moves": "La by 2.8 Å, Y by 2.2 Å and Y by 1.9 Å", "r2SCAN_energies_along_it_eV": [0.0, 0.32, 1.06, 1.28, 1.96, 1.7, 1.69, 1.69, 1.48], "is_the_highest": true}], "a_sequence_of_hops_that_repeats": [1, 1], "at_the_highest_saddle": "Nearest to the guest are 6 O at 2.20 to 2.67 Å."}, "r2SCAN_as_relaxed_by_sites_in_the_supercell_eV": {"80": 2.03, "320": 1.96, "80, for the larger cell's form and saddle": 2.03}, "structures": {"about": "The cells are the host's r²SCAN ones. The atoms are those within 4.5 Å of the guest, in Å from it, as r²SCAN relaxed them. The saddle needn't lie beside the lowest form.", "space_group": "Ia-3 (206)", "conventional_cell_ang": [[10.609, 0.0, 0.0], [0.0, 10.609, 0.0], [0.0, 0.0, 10.609]], "supercell_ang": [[-10.609, 10.609, 10.609], [10.609, -10.609, 10.609], [10.609, 10.609, -10.609]], "lowest_form": ["La 0.00 0.00 0.00", "O 1.81 -0.88 1.03", "O -0.88 -1.03 -1.81", "O -1.03 1.81 0.88", "O 2.06 -0.35 -1.96", "O -0.35 1.96 -2.06", "O 1.96 2.06 0.35", "Y 1.80 1.80 -1.80", "O -0.72 -3.03 0.41", "O -0.41 -0.72 3.03", "O -3.03 -0.41 0.72", "Y 0.68 -2.50 2.14", "Y -2.50 -2.14 -0.68", "Y -2.14 0.68 2.50", "Y 2.98 -2.05 -0.60", "Y 0.60 2.98 2.05", "Y -2.06 0.60 -2.98", "Y 0.64 -1.69 -3.32", "Y 3.32 0.64 1.69", "Y -1.70 3.32 -0.64", "O 1.70 -3.25 -2.11", "O -3.25 2.11 -1.70", "O 2.11 1.70 3.25", "O 2.14 -3.67 0.76", "O -3.67 -0.76 -2.14", "O -0.76 2.14 3.67"], "highest_saddle": ["La 0.00 0.00 0.00", "O 0.24 -2.17 0.26", "O -2.27 0.02 0.01", "O 0.47 0.38 -2.30", "O 0.19 0.33 2.39", "O 2.46 0.26 0.02", "O 0.12 2.64 0.40", "Y -1.65 1.83 1.65", "Y 1.91 -1.44 1.85", "Y 1.69 2.15 -1.32", "Y -1.29 -1.12 -2.66", "O 0.22 -2.64 -2.90", "Y 1.56 -3.41 -1.19", "O -2.55 0.58 -3.00", "O -2.78 2.88 0.04", "O 0.48 -2.51 3.08", "O 3.01 -2.64 0.42", "O -2.73 0.38 2.95", "Y -1.14 -1.06 3.78", "O 0.10 3.28 -2.45", "Y -0.78 -3.77 1.51", "Y -3.78 -1.06 1.43", "Y -3.82 1.27 -1.21", "O -2.38 -2.51 2.49", "O 3.10 0.00 2.92", "Y 1.69 -1.05 -3.86", "Y -0.78 1.78 -3.88", "Y 3.82 1.60 1.47", "O 3.04 3.22 0.06", "Y 4.22 -1.08 -0.83", "O 3.04 -2.11 -2.43", "O -2.87 -2.49 -2.40", "Y -1.16 4.27 -0.83"]}, "warnings_in_any_run_including_those_set_aside": {"cutoff_below_recommended": "The cutoff of 420 eV is below the recommended 500 eV.", "neb_end_point": "The first end point is at least 1.198 eV higher than another geometry on the same side of the energy maximum, so the barrier from this end point is underestimated.", "lost_moment": "An atom or the cell lost its initial magnetic moment."}, "run_times": ["a first look at one charge, with several r²SCAN relaxations side by side, in our DFT code (81 atoms): 137 s on 16 vCPUs (AMD EPYC).", "a stretch of the search, which is many r²SCAN relaxations and elastic bands, in our DFT code, 3 runs (81 to 321 atoms): 3,833 to 6,484 s each on 16 vCPUs (AMD EPYC).", "r²SCAN single point, in our DFT code, 2 runs (81 atoms): 23 s each on 16 vCPUs (AMD EPYC).", "r²SCAN single point, at the higher cutoff and on the finer mesh, in our DFT code, 2 runs (321 atoms): 162 to 191 s each on 16 vCPUs (AMD EPYC).", "relaxations in r²SCAN and then in HSE06, in our DFT code (81 atoms): 78 s on 16 vCPUs (AMD EPYC).", "elastic bands in r²SCAN and then in HSE06, with their ends' relaxations, in our DFT code (81 atoms): 509 s on 16 vCPUs (AMD EPYC).", "HSE06 single point, in our DFT code (81 atoms): 61 s on 16 vCPUs (AMD EPYC).", "r²SCAN single points that test a closed shell against spin-polarised states, in our DFT code, 3 runs (81 to 321 atoms): 55 to 404 s each on 16 vCPUs (AMD EPYC)."]}